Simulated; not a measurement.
{"material": "amorphous SiO₂/largely crystalline HfO₂ with an oxide layer of 75% Ac and 25% Ga", "family": "dipole layers between amorphous silica and largely crystalline hafnia", "design": {"dopant": "Ac", "codopant": "Ga", "share": 25}, "added_cations_1e14_per_cm2": {"Ac": 5.44, "Ga": 1.81}, "method": "Learned potentials made this structure. NEP89 quenched the two films, and PET-MAD relaxed them, and then, with every mass set to 25 u, melted the middle of the stack at 5000 K, held it at 3200 K for 4.5 ps, cooled it to 1400 K in 9 ps and then to 100 K, and relaxed it. r²SCAN at 500 eV (PAW, Γ point, dipole correction) then relaxed it for up to 12 steps, towards 0.12 eV/Å. Atoms tagged 0 stayed where the potentials put them, and those tagged 2 moved as one body. The undoped stacks' and crystalline oxides' values were calculated beforehand in the DFT code, with the same PAW files. A threshold shift is the vacuum step of a blank, which is the same stack with a layer of HfO₂, less this stack's.", "check_against_measurements": "This method missed its check: for six elements, differences between mean shifts were 0.32 V off, where 0.25 was allowed and predicting no change gives 0.44. That supports a large change's direction, and not its size. The other quantities are unchecked. No measured shift was compared for Ac. No measured shift was compared for Ga.", "limits": "There is no silicon channel, gate metal or fixed charge, and the layer was put at the interface by hand. The potentials have no explicit long-range electrostatics. PET-MAD's energies favour large dipoles more than r²SCAN's do, so it probably exaggerates differences between layers. The slab's free faces can set its gap. The melt's height is fixed by an assumed volume for each oxide, which the added thickness mostly repeats.", "note": "This is one small glass. Its step scatters from glass to glass by 0.6 to 1.2 V, depending on the layer, so only the mean of many is a prediction. A state's shares are as the DFT code divides it among the atoms, and another division would give other shares.", "zero_of_the_shifts": "The blank only adds HfO₂ to HfO₂, which should shift nothing, yet its vacuum step lies 0.26 ± 0.05 V from that of the stack with no layer, for an unknown cause. So the zero of these shifts is unsure by about that much, and those from the blank were mostly more negative than the measured ones.", "threshold_shift_of_all_cells_V": {"mean": -0.491, "standard_error": 0.072, "cells": 126, "mean_from_the_stack_with_no_layer": -0.238}, "r2SCAN": {"vacuum_step_hafnia_less_silica_eV": -0.816, "slab_gap_eV": 4.295, "highest_filled_state_shares": {"O": 0.94, "Si": 0.01, "Hf": 0.04, "Ac": 0.01, "Ga": 0.0}, "lowest_empty_state_shares": {"O": 0.6, "Si": 0.05, "Hf": 0.09, "Ac": 0.19, "Ga": 0.07}, "threshold_shift_V": -1.039, "largest_force_left_eV_per_angstrom": 0.068, "dopants": {"Ac": {"effective_coordination_number": 5.81, "oxygen_bond_angstrom": 2.552, "share_of_its_oxygens_on_Si": 0.46, "share_of_its_oxygens_on_Hf": 0.42}, "Ga": {"effective_coordination_number": 3.9, "oxygen_bond_angstrom": 1.846, "share_of_its_oxygens_on_Si": 0.43, "share_of_its_oxygens_on_Hf": 0.29}}, "Si_O_Si_bridges": 42, "oxygens_on_one_Si": 12, "O_O_bonds": 0}, "structure_from_the_learned_potentials": {"cell_angstrom": [10.5, 10.5, 30.0], "elements": "O O O O O O O O O O Si O O Si O Si O Si Si Si O O Si O Si Si O O O O O O O O O Si Si Si Si O O O O Si Si Si Si O O O O O O Si O Si Si Si O Si Si O O O Si O O O O O O O Hf O O Hf O O O Hf Hf O Hf O Hf Hf Hf Hf O Hf O O Hf O O O Hf Hf Hf O O O O O O O O O O O O Hf Hf O Hf Hf O O O Hf O O Hf O O O O O Hf O O O O O O Hf O O Hf O O O O Hf Ac O O O Ac O Ac O O O Ac Ac O O O O O Ac Ga Ga", "tags": "00000010100110011001011100111000000101111111001101010010101110101011111111121122221111221121212211222221111222121122121111112121212212212211222211111111111111111111", "positions_angstrom": [[5.554, 1.892, 6.393], [6.562, 4.452, 5.884], [10.26, 9.547, 7.83], [0.335, 1.472, 8.949], [4.855, 10.169, 7.757], [3.696, 0.195, 5.416], [9.002, 2.883, 11.986], [0.95, 10.071, 5.503], [8.422, 8.839, 11.291], [6.982, 8.707, 7.858], [5.445, 3.518, 6.687], [2.703, 6.314, 18.721], [3.657, 3.366, 12.022], [2.313, 3.588, 6.32], [0.058, 5.784, 8.096], [3.692, 6.879, 9.842], [3.794, 7.45, 16.628], [0.138, 5.9, 6.481], [1.889, 1.726, 8.552], [2.615, 8.453, 16.031], [4.656, 7.613, 8.662], [2.099, 6.609, 9.53], [3.364, 5.95, 17.239], [8.064, 3.844, 9.818], [2.177, 0.62, 5.877], [10.296, 10.442, 9.159], [5.974, 4.495, 12.096], [1.395, 2.265, 12.248], [4.548, 8.628, 13.651], [8.821, 9.131, 5.8], [3.919, 3.954, 6.229], [5.776, 3.847, 8.277], [0.394, 7.495, 6.131], [2.238, 0.575, 7.485], [6.264, 9.827, 5.617], [4.411, 4.758, 11.762], [7.304, 8.705, 6.245], [2.792, 1.992, 11.517], [0.548, 6.022, 9.591], [9.309, 0.82, 13.555], [8.68, 0.158, 9.493], [6.558, 5.928, 10.118], [6.412, 10.478, 15.948], [8.198, 1.677, 12.759], [7.601, 5.665, 6.327], [6.919, 4.729, 9.081], [7.619, 10.08, 10.575], [3.504, 0.728, 12.187], [7.612, 5.646, 7.949], [4.099, 5.347, 10.291], [9.173, 5.46, 5.88], [0.354, 9.695, 10.518], [2.057, 3.175, 7.868], [10.387, 9.056, 6.287], [0.137, 8.175, 12.634], [5.102, 0.3, 6.273], [4.634, 7.456, 12.61], [5.566, 8.991, 8.623], [0.081, 4.697, 10.486], [9.984, 8.425, 11.19], [9.109, 4.186, 11.04], [7.103, 7.134, 5.79], [3.375, 9.881, 16.164], [1.957, 2.213, 5.454], [6.895, 5.8, 11.695], [1.336, 4.87, 5.97], [3.913, 7.8, 11.169], [8.458, 5.456, 11.9], [7.32, 0.718, 11.712], [10.137, 7.202, 10.19], [2.781, 1.793, 9.9], [6.148, 9.576, 10.051], [4.945, 3.113, 18.169], [0.031, 9.277, 19.792], [8.459, 7.064, 20.933], [1.346, 7.223, 23.051], [8.129, 9.954, 20.233], [3.285, 3.585, 19.322], [8.346, 5.858, 24.527], [10.096, 4.558, 24.156], [4.848, 1.974, 23.054], [4.848, 5.855, 24.523], [10.122, 5.551, 20.474], [8.344, 1.901, 20.928], [1.176, 2.847, 19.091], [6.693, 5.9, 20.333], [6.594, 9.807, 24.153], [6.599, 4.562, 24.154], [10.162, 4.254, 18.829], [6.537, 0.793, 20.47], [6.595, 8.334, 22.761], [1.25, 4.298, 20.702], [1.345, 1.972, 23.055], [1.422, 6.854, 20.894], [1.345, 8.663, 24.576], [8.344, 0.605, 24.53], [2.693, 1.324, 16.762], [9.942, 0.569, 20.469], [10.094, 9.809, 24.154], [3.097, 3.084, 22.77], [10.096, 3.084, 22.768], [8.343, 8.664, 24.573], [4.85, 3.415, 24.58], [8.699, 9.25, 17.451], [2.921, 9.178, 19.77], [4.782, 6.346, 20.792], [4.828, 1.827, 20.925], [4.843, 0.605, 24.526], [10.096, 8.334, 22.764], [3.096, 8.336, 22.764], [2.518, 1.51, 14.729], [8.346, 7.222, 23.049], [1.488, 8.045, 19.234], [6.894, 7.321, 18.866], [4.845, 7.223, 23.049], [3.097, 4.558, 24.156], [1.312, 1.572, 20.878], [1.347, 5.854, 24.524], [8.396, 3.501, 17.016], [3.007, 5.326, 20.522], [10.124, 6.855, 18.803], [9.819, 1.752, 18.86], [8.641, 8.297, 19.242], [4.23, 1.112, 18.285], [8.347, 3.415, 24.58], [9.8, 7.416, 15.471], [10.093, 5.806, 22.568], [1.864, 0.948, 18.62], [8.346, 1.972, 23.056], [6.352, 4.256, 19.197], [1.346, 3.412, 24.584], [3.089, 0.557, 22.569], [8.36, 4.6, 20.554], [3.096, 5.807, 22.57], [10.092, 0.556, 22.571], [3.317, 0.57, 20.116], [4.846, 8.663, 24.577], [6.593, 0.557, 22.57], [8.256, 3.208, 19.031], [5.299, 9.903, 19.947], [1.343, 0.604, 24.528], [6.598, 5.807, 22.566], [6.599, 3.085, 22.767], [3.095, 9.81, 24.154], [2.485, 3.877, 14.432], [2.166, 5.485, 16.289], [0.226, 0.042, 15.769], [1.93, 8.145, 14.617], [5.5, 9.219, 17.683], [0.541, 5.249, 14.149], [1.088, 0.114, 13.399], [4.628, 5.023, 17.353], [1.377, 2.941, 16.994], [3.935, 5.893, 12.899], [10.153, 5.195, 16.592], [5.099, 0.475, 13.99], [7.11, 2.03, 13.906], [6.779, 1.776, 18.631], [1.4, 8.378, 17.169], [6.235, 7.077, 12.424], [4.221, 2.63, 16.312], [8.43, 1.206, 16.045], [0.468, 7.056, 14.067], [10.185, 8.943, 16.405]]}, "structure_after_r2SCAN": {"cell_angstrom": [10.5, 10.5, 30.0], "elements": "O O O O O O O O O O Si O O Si O Si O Si Si Si O O Si O Si Si O O O O O O O O O Si Si Si Si O O O O Si Si Si Si O O O O O O Si O Si Si Si O Si Si O O O Si O O O O O O O Hf O O Hf O O O Hf Hf O Hf O Hf Hf Hf Hf O Hf O O Hf O O O Hf Hf Hf O O O O O O O O O O O O Hf Hf O Hf Hf O O O Hf O O Hf O O O O O Hf O O O O O O Hf O O Hf O O O O Hf Ac O O O Ac O Ac O O O Ac Ac O O O O O Ac Ga Ga", "tags": "00000010100110011001011100111000000101111111001101010010101110101011111111121122221111221121212211222221111222121122121111112121212212212211222211111111111111111111", "positions_angstrom": [[5.554, 1.892, 6.393], [6.562, 4.452, 5.884], [10.26, 9.547, 7.83], [0.335, 1.472, 8.949], [4.855, 10.169, 7.757], [3.696, 0.195, 5.416], [9.014, 2.862, 11.97], [0.95, 10.071, 5.503], [8.406, 8.842, 11.278], [6.982, 8.707, 7.858], [5.445, 3.518, 6.687], [2.764, 6.139, 18.668], [3.658, 3.296, 11.952], [2.313, 3.588, 6.32], [0.058, 5.784, 8.096], [3.686, 6.867, 9.845], [3.803, 7.27, 16.546], [0.138, 5.9, 6.481], [1.889, 1.726, 8.552], [2.623, 8.283, 15.964], [4.656, 7.613, 8.662], [2.076, 6.63, 9.553], [3.375, 5.773, 17.163], [8.077, 3.848, 9.801], [2.177, 0.62, 5.877], [10.296, 10.442, 9.159], [5.956, 4.434, 12.029], [1.411, 2.156, 12.209], [4.502, 8.54, 13.685], [8.821, 9.131, 5.8], [3.919, 3.954, 6.229], [5.776, 3.847, 8.277], [0.394, 7.495, 6.131], [2.238, 0.575, 7.485], [6.264, 9.827, 5.617], [4.388, 4.698, 11.709], [7.304, 8.705, 6.245], [2.808, 1.902, 11.482], [0.532, 6.025, 9.596], [9.356, 0.752, 13.476], [8.68, 0.164, 9.476], [6.563, 5.928, 10.114], [6.439, 10.322, 15.869], [8.23, 1.644, 12.752], [7.601, 5.665, 6.327], [6.919, 4.729, 9.081], [7.618, 10.091, 10.565], [3.527, 0.621, 12.1], [7.612, 5.646, 7.949], [4.081, 5.318, 10.243], [9.173, 5.46, 5.88], [0.343, 9.657, 10.496], [2.057, 3.175, 7.868], [10.387, 9.056, 6.287], [0.125, 8.058, 12.565], [5.102, 0.3, 6.273], [4.616, 7.385, 12.636], [5.566, 8.991, 8.623], [0.078, 4.706, 10.497], [9.952, 8.389, 11.153], [9.108, 4.17, 11.046], [7.103, 7.134, 5.79], [3.368, 9.71, 16.135], [1.957, 2.213, 5.454], [6.875, 5.758, 11.697], [1.336, 4.87, 5.97], [3.931, 7.76, 11.178], [8.436, 5.421, 11.914], [7.322, 0.731, 11.686], [10.06, 7.192, 10.117], [2.814, 1.76, 9.858], [6.152, 9.587, 10.033], [5.003, 2.943, 18.075], [0.081, 9.086, 19.764], [8.519, 6.884, 20.883], [1.402, 7.007, 22.993], [8.182, 9.776, 20.192], [3.349, 3.409, 19.254], [8.401, 5.642, 24.469], [10.152, 4.342, 24.098], [4.904, 1.758, 22.996], [4.904, 5.639, 24.466], [10.177, 5.375, 20.4], [8.397, 1.72, 20.883], [1.219, 2.681, 19.006], [6.742, 5.729, 20.266], [6.65, 9.591, 24.095], [6.654, 4.346, 24.096], [10.2, 4.085, 18.772], [6.59, 0.606, 20.404], [6.65, 8.118, 22.704], [1.31, 4.123, 20.632], [1.401, 1.756, 22.998], [1.477, 6.675, 20.836], [1.4, 8.447, 24.518], [8.4, 0.389, 24.473], [2.736, 1.165, 16.696], [10.002, 0.39, 20.4], [10.15, 9.593, 24.096], [3.153, 2.868, 22.712], [10.152, 2.868, 22.71], [8.399, 8.448, 24.516], [4.905, 3.198, 24.523], [8.733, 9.08, 17.416], [2.974, 9.004, 19.642], [4.839, 6.16, 20.762], [4.883, 1.641, 20.887], [4.898, 0.389, 24.468], [10.152, 8.118, 22.706], [3.152, 8.12, 22.706], [2.569, 1.35, 14.674], [8.401, 7.006, 22.991], [1.534, 7.865, 19.167], [6.953, 7.147, 18.818], [4.901, 7.007, 22.992], [3.153, 4.342, 24.098], [1.356, 1.395, 20.828], [1.402, 5.638, 24.467], [8.394, 3.341, 16.993], [3.067, 5.132, 20.447], [10.165, 6.683, 18.738], [9.865, 1.578, 18.805], [8.695, 8.127, 19.19], [4.268, 0.961, 18.223], [8.403, 3.199, 24.523], [9.779, 7.284, 15.389], [10.149, 5.59, 22.511], [1.904, 0.777, 18.563], [8.402, 1.756, 22.998], [6.394, 4.11, 19.123], [1.401, 3.196, 24.526], [3.144, 0.34, 22.512], [8.409, 4.432, 20.505], [3.152, 5.591, 22.512], [10.147, 0.34, 22.513], [3.378, 0.389, 20.029], [4.901, 8.447, 24.519], [6.649, 0.341, 22.512], [8.295, 3.038, 18.99], [5.332, 9.743, 19.879], [1.399, 0.388, 24.47], [6.653, 5.591, 22.508], [6.654, 2.869, 22.709], [3.15, 9.594, 24.096], [2.449, 3.738, 14.366], [2.143, 5.334, 16.249], [0.251, -0.131, 15.715], [1.92, 7.99, 14.552], [5.53, 9.035, 17.575], [0.511, 5.124, 14.06], [1.139, -0.055, 13.347], [4.64, 4.839, 17.26], [1.44, 2.782, 16.942], [3.914, 5.816, 12.857], [10.112, 5.045, 16.519], [5.098, 0.455, 13.987], [7.176, 2.009, 13.918], [6.815, 1.608, 18.596], [1.412, 8.189, 17.107], [6.222, 7.009, 12.461], [4.292, 2.437, 16.219], [8.47, 1.042, 15.992], [0.447, 6.924, 13.995], [10.199, 8.777, 16.344]]}, "run_times": ["melt and quench of 2 cells with the learned potential PET-MAD, 64 runs (164 atoms): 3,773 to 7,438 s each on 4 vCPUs (AMD EPYC).", "r²SCAN relaxation, 128 runs (164 atoms): 340 to 8,489 s each on 16 vCPUs (AMD EPYC, Intel Xeon).", "HSE06 single point, 4 runs (164 atoms): 819 to 1,460 s each on 16 vCPUs (AMD EPYC)."]}